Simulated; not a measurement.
{"formula": "Rb2K3TlF6", "space_group": "C2/m", "property": "electric field gradients and quadrupole couplings", "method": {"name": "r²SCAN", "program": "dft", "known_error": "In our tests on 74 crystals, 83 quadrupole couplings of various elements lay typically 10% from the measured ones, and within 25% four times in five, though small ones can be far off."}, "notes": ["The gradients are for atoms at rest. Vzz is the tensor's principal value of largest size. A coupling is the size of eQVzz/h, for the isotope's tabulated quadrupole moment Q (Stone, IAEA, INDC(NDS)-0833, 2021). A site's number counts its element's sites in the structure's order.", "Spin–orbit coupling is left out, which can move the gradients at and beside Tl. In our tests it moved some heavy elements' by next to nothing, and Bi's in Bi₂Se₃ by over half.", "We haven't compared a gradient at Tl with measurement, so the known error doesn't cover it.", "The remaining notes are on the crystal's structure and ground state.", "Without spin–orbit coupling, the gap in r²SCAN of a halide of Tl or Pb is typically about 10% too narrow.", "With spin–orbit coupling a gap in r²SCAN is usually too narrow, so it needn't be nearer the real one than the gap without."], "caution": "Some of these results are doubtful; see the notes after them.", "values": {"sites": {"Rb": {"Vzz_1e21_V_per_m2": -1.84, "asymmetry": 0.4, "isotope": "87Rb", "quadrupole_coupling_size_MHz": 5.94, "highest_NQR_line_MHz": 3.05}, "K1": {"Vzz_1e21_V_per_m2": 0.66, "asymmetry": 0.83, "Vzz_axis": "at 58° to its shortest bond (to F)", "isotope": "39K", "quadrupole_coupling_size_MHz": 0.965, "highest_NQR_line_MHz": 0.535}, "K2": {"Vzz_1e21_V_per_m2": 0.67, "asymmetry": 0.43, "Vzz_axis": "at 52° to its shortest bond (to F)", "isotope": "39K", "quadrupole_coupling_size_MHz": 0.974, "highest_NQR_line_MHz": 0.502}, "Tl": {"Vzz_1e21_V_per_m2": -2.31, "asymmetry": 0.38}, "F1": {"Vzz_1e21_V_per_m2": -0.045, "asymmetry": 0.01}, "F2": {"Vzz_1e21_V_per_m2": 1.35, "asymmetry": 0.02}, "F3": {"Vzz_1e21_V_per_m2": -1.23, "asymmetry": 0.05}}}, "structure": {"cell": {"a": 16.856, "b": 3.854, "c": 7.754, "beta": 103.48}, "sites": [["Rb", "4i", 0.3336, 0, 0.1679], ["K", "2a", 0, 0, 0], ["K", "4i", 0.3341, 0, 0.6664], ["Tl", "2c", 0, 0, 0.5], ["F", "4i", 0.1631, 0, 0.0917], ["F", "4i", 0.1691, 0, 0.5738], ["F", "4i", 0.4967, 0, 0.7578]], "relaxed_in": "r²SCAN", "starting_structure": "a calculated one from the Alexandria database"}, "ground_state": {"method": "r²SCAN", "program": "dft", "energy_above_hull_meV_per_atom": 12, "magnetic_order": "none"}, "notes_on_the_results": {"notes": ["Where the asymmetry is near 1, Vzz's sign and axis say little."]}, "run_times": {"this_property": ["r²SCAN single point with electric field gradients (12 atoms, 160 k-points): 21 s on 4 vCPUs (Intel Xeon)."]}}